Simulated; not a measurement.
{"step": "cyclo[C(CH3)N(CH3)SiN(CH3)]* → SiN(C(CH3)(NCH3))(CH3)*", "face": "Co(0001)", "about": "Part of a network of reactions for the thermal atomic layer deposition of Co on itself. The slab was cut from the crystal at rev-vdW-DF2's lattice (a = 2.478, c = 4.003 Å), and is 6.0 Å thick, with its lowest 50% of atoms held. It's a magnet in rev-vdW-DF2, with up to 1.7 μB on an atom, and the learned potentials that proposed its structures take no spin. In rev-vdW-DF2's tests of this slab with Cl, CO and an adatom, a finer k-mesh than the energies' moved an energy of adsorption by up to 0.02 eV (1.2%), a wider cell (where the site was the same) by 0.01 eV (0.7%), and more held layers by 0.02 eV (0.9%), where the percentages are of those energies' mean size. r²SCAN+rVV10 makes the clean slab a stronger magnet than rev-vdW-DF2 does (1.80 μB an atom against 1.67), and can stand apart on it: counted from CH₄ and H₂, it puts a C atom 0.67 eV higher, against at most 0.13 on the pure metals without spin.", "method": "Plane-wave PAW DFT in our DFT code. rev-vdW-DF2 made the structures and vibrations, from starts that learned potentials proposed, and r²SCAN+rVV10, optB88-vdW and RPBE are single points on those structures. optB88-vdW is close kin to rev-vdW-DF2, so their agreement shows little, and RPBE has no dispersion, so it binds large fragments too weakly. A star marks what is adsorbed. Each fragment is alone in its cell on a clean face, where a film that grows is crowded and rough. Energies are electronic, with no zero-point energy unless they say so. The slab is Co64, with its lowest 32 atoms held, in a cell of 0.85 nm² by 22.5 Å, with a dipole correction. Its k-mesh is 2×2 shifted for structures and 3×3 shifted for energies, which are extrapolated from a Gaussian smearing of 0.2 eV. Each energy had a search for lower electronic states. rev-vdW-DF2's also tested for a magnet, and the other methods have spin only where it found one. Wavenumbers are with the slab held still, so by the reduced mass the stretch of a bond to one of its atoms is too low, by up to about half where that atom is much the lighter. Reactants and products are each at their lowest found, and apart, from runs that aren't among those timed here. Atoms count as bonded within 1.22 times the sum of their covalent radii plus 0.1 Å, and hollows of different stacking aren't told apart.", "search": "The learned potential PET-MAD began 18 scans and 40 guesses with the bonds half made, and refined the lowest, which it also tried at 24 other places. Another learned potential climbed from 32 copies of the lowest tops. DFT tried 2 of the lowest paths, and a lower one may exist. Moves between sites and conformers are taken to be faster than the step. One calculator jumped between all these structures, which is the likely cause of any warning on its trajectory's energy.", "known_errors": ["Against 15 barriers of small molecules on Ru, Rh, Ir and NiAl, derived from measurements (three are those of functionals that match molecular beams, one of them RPBE), the mean absolute error was 0.41 eV (46% of the mean size) in rev-vdW-DF2, 0.50 (55%) in r²SCAN+rVV10, 0.35 (39%) in optB88-vdW and 0.16 (18%) in RPBE. On average rev-vdW-DF2 put the 7 from the gas 0.56 eV (77%) too low, the 5 splittings on the surface 0.29 eV (31%) too low and the 3 recombinations 0.28 eV (22%) too high. In rev-vdW-DF2, 29 differences between them of over 0.2 eV (0.87 on average) were 58% off, and 86% had the right sign. So rev-vdW-DF2 missed our pass mark (0.2 eV and 25%, with differences under 50% off and 85% right in sign). RPBE met it. Trends between faces are barely tested. No measured case had a halogen, a precursor or a large ligand, or was on Mo or a silicide.", "A random 162 steps were searched again on PET-MAD alone, about three times as hard and from another seed. In rev-vdW-DF2 its top was over 0.1 eV lower (about 14% of a typical barrier) in 24, and that much higher in 11. Only 10 of the lower ones were converged saddles that lead to the products, and those were at most 0.5 eV lower.", "As a test of the program alone, VASP made r²SCAN+rVV10 single points on the same structures for 1099 steps of smaller fragments without spin. Its barriers differed from our DFT code's by a mean 0.004 eV (0.6% of their mean size), and by at most 0.03."], "outcome": "The top is a saddle that was converged on DFT's forces, with a negative curvature along its mode. DFT relaxations from its two sides gave the structures before and after it. Those could stop at 0.05 eV/Å, so either may be a shelf and no true minimum. The Si–N distance is already 2.67 Å in the minimum before this saddle, which is past what counts as a bond. DFT also followed that first stretch, and its top lies 0.01 eV lower in rev-vdW-DF2.", "top_above_the_reactants_eV": {"rev-vdW-DF2": 0.33, "r²SCAN+rVV10": 0.23, "optB88-vdW": 0.35, "RPBE": 0.38, "range": "0.15 eV, 47% of their mean size (0.12 eV without RPBE)"}, "reaction_energy_eV": {"rev-vdW-DF2": 0.01, "r²SCAN+rVV10": -0.28, "optB88-vdW": -0.06, "RPBE": -0.8, "range": "0.81 eV, 282% of their mean size (0.29 eV without RPBE)", "signs": "too near zero to tell"}, "rates": {"about": "By transition-state theory, at kT/h over the highest in free energy of the top and the two sides, with no tunnelling, diffusion or count of equivalent paths. Where two fragments meet, a constant is per site, and is to be multiplied by both coverages. The adsorbate's atoms vibrate harmonically on a rigid slab, with imaginary modes and those under 50 cm⁻¹ raised to that, which understates the entropy of what is loosely bound.", "°C": [200, 300, 400], "forward": {"rev-vdW-DF2_zero_point_change_to_the_top_eV": -0.02, "rev-vdW-DF2_prefactor_over_the_top_at_300_°C_per_s": "6.3e+12", "log10_rate_constant_per_s": {"rev-vdW-DF2": [9.5, 10.1, 10.5], "r²SCAN+rVV10": [10.5, 10.9, 11.2], "optB88-vdW": [9.2, 9.9, 10.3], "RPBE": [8.9, 9.6, 10.1], "range": [1.6, 1.3, 1.1], "range_without_RPBE": [1.3, 1.0, 0.9]}}, "backward": {"rev-vdW-DF2_zero_point_change_to_the_top_eV": -0.05, "rev-vdW-DF2_prefactor_over_the_top_at_300_°C_per_s": "1.7e+11", "log10_rate_constant_per_s": {"rev-vdW-DF2": [8.4, 8.9, 9.3], "r²SCAN+rVV10": [6.4, 7.2, 7.8], "optB88-vdW": [7.4, 8.0, 8.5], "RPBE": [-0.9, 1.2, 2.7], "range": [9.3, 7.7, 6.6], "range_without_RPBE": [2.0, 1.7, 1.5]}}}, "in_rev-vdW-DF2": {"apart": {"cyclo[C(CH3)N(CH3)SiN(CH3)]*": "C to 1 Co; N to 1 Co (×2); Si to 3 Co", "SiN(C(CH3)(NCH3))(CH3)*": "N to 1 Co; Si to 4 Co"}, "along_the_path": {"before": {"eV_against_the_top_on_the_structures_mesh": -0.14, "parting_Si11–N12_Å": 2.67, "bonded": "C to 1 Co; N to 1 Co; Si to 3 Co; N to 2 Co"}, "top": {"eV_against_the_top_on_the_structures_mesh": 0.0, "parting_Si11–N12_Å": 2.92, "bonded": "C to 1 Co; N to 1 Co; Si to 4 Co; N to 2 Co"}, "after": {"eV_against_the_top_on_the_structures_mesh": -0.1, "parting_Si11–N12_Å": 3.26, "bonded": "C to 1 Co; N to 1 Co; Si to 3 Co; N to 2 Co"}}, "at_the_top": {"bonds_to_the_slab_Å": {"C5–Co(s)": [2.07], "N6–Co(s)": [2.06], "Si11–Co(s)": [2.17, 2.36, 2.69, 2.73], "N12–Co(s)": [2.01, 2.02]}, "own_bonds_Å": {"C1–C5": 1.51, "C5–N6": 1.43, "N6–C7": 1.48, "N6–Si11": 1.86, "C5–N12": 1.39, "N12–C13": 1.48}, "bader_charge_e": -0.25, "bader_charges_e": {"C1": 0.02, "C5": 0.62, "N6": -1.32, "C7": 0.29, "Si11": 0.73, "N12": -1.06, "C13": 0.29}, "work_function_eV": {"clean": 5.21, "with_it": 3.71}, "d_band_centre_of_the_bonded_atoms_when_clean_eV": -1.39, "moment_of_the_cell_μB": {"clean": 106.89, "with_it": 105.04}, "largest_move_of_a_slab_atom_Å": 0.22, "wavenumbers_cm-1": "91i 90 119 122 145 155 194 242 259 262 273 291 327 331 394 399 488 535 584 745 893 993 999 1069 1070 1086 1089 1131 1213 1275 1350 1385 1388 1406 1409 1421 1424 1432 1449 2887 2891 2896 2946 2965 2981 3001 3012 3043", "structure_Å": "C1 0.00 0.00 3.16; H2 0.80 -0.75 3.11; H3 -0.43 -0.02 4.18; H4 0.46 0.98 2.99; C5 -1.05 -0.28 2.12; N6 -1.60 -1.59 2.07; C7 -0.92 -2.65 2.84; H8 -0.90 -2.40 3.92; H9 0.11 -2.80 2.48; H10 -1.47 -3.59 2.69; Si11 -3.43 -1.80 1.81; N12 -1.95 0.72 1.74; C13 -2.08 1.87 2.66; H14 -2.50 1.52 3.62; H15 -1.12 2.38 2.85; H16 -2.78 2.60 2.22; Co(s) -0.70 0.41 0.20; Co(s) -1.87 -1.83 0.04; Co(s) -3.23 0.35 0.22; Co(s) -3.23 -3.88 0.06; Co(s) -4.54 -1.78 -0.06"}}, "run_times": ["a search for a fragment's poses with the learned potential PET-MAD (80 atoms): 631 s on 16 vCPUs (AMD EPYC).", "a search for a step's saddles with the learned potential PET-MAD (80 atoms): 1,121 s on 16 vCPUs (Intel Xeon).", "rev-vdW-DF2 search for a saddle and its ends in our DFT code, with the learned potential PET-MAD choosing the steps, 2 runs (80 atoms): 694 to 2,764 s each on 16 vCPUs (AMD EPYC, Intel Xeon).", "rev-vdW-DF2 relaxation of a slab in our DFT code (64 atoms): 82 s on 16 vCPUs (Intel Xeon).", "rev-vdW-DF2 single point on a slab in our DFT code, with a search for lower electronic states, 3 runs (64 to 80 atoms): 138 to 294 s each on 16 vCPUs (AMD EPYC, Intel Xeon).", "r²SCAN+rVV10 single point on a slab in our DFT code, with a search for lower electronic states, 2 runs (64 to 80 atoms): 241 to 453 s each on 16 vCPUs (AMD EPYC).", "optB88-vdW single point on a slab in our DFT code, with a search for lower electronic states, 2 runs (64 to 80 atoms): 205 to 277 s each on 16 vCPUs (AMD EPYC, Intel Xeon).", "RPBE single point on a slab in our DFT code, with a search for lower electronic states, 2 runs (64 to 80 atoms): 124 to 213 s each on 16 vCPUs (AMD EPYC).", "searches for saddles and their ends with a learned potential, and not DFT (80 atoms): 31 s on one shared H100.", "rev-vdW-DF2 force constants of an adsorbate by finite differences in our DFT code, 3 runs (80 atoms): 824 to 1,934 s each on 16 vCPUs (AMD EPYC, Intel Xeon)."]}